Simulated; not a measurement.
{"material": "amorphous As₂₃Sb₂₀Se₅₇", "family": "selector and phase-change alloys", "design": {"base": "Se", "second": "As", "second_percent": 23, "third": "Sb", "third_percent": 20, "fourth": null, "fourth_percent": 0}, "nominal_atomic_percent": {"As": 23.0, "Sb": 20.0, "Se": 57.0}, "method": "One cell of this glass, which learned potentials quenched from the melt and DFT then relaxed. One cell's values scatter about the glass's. The melts were cooled under a load, which was chosen to bring six trial glasses near their measured densities. So fast a quench leaves more disorder than a real glass has, and the composition may really crystallise or unmix. VASP then calculated the cells in r²SCAN+rVV10 at one k-point, without spin. A cell counts as relaxed if no force is over 0.15 eV/Å. A learned potential proposes how the ions follow a strain or a field, and directions in which it slides are pinned. That can leave one cell's modulus a fifth too high. The moduli are Voigt's averages, an upper bound. Neighbours are counted within 0.4 Å of the sum of their covalent radii but not across four-membered rings, and their means are over the atoms. The mean bond length averages each kind of bond's median. The formation energy is from the elements' crystals and molecules, whose runs had their own cutoff and k-meshes, with no correction. The electrons' responses are plain r²SCAN's. The spectrum is of independent electrons on a finer mesh, with the empty bands raised by HSE06's shift. Tauc's line is fitted where α is 100,000 to 400,000 per cm. The index is at 1550 nm, from that spectrum alone. The index leaves out the defects' absorption, below the Tauc gap or under 0.25 eV in r²SCAN. A nearly gapless cell's index can be a fifth from the others'.", "check_against_measurements": {"summary": "Against measurements on chalcogenide films and glasses, this method's mean error, and its root-mean-square error in a change, were: density 3% low and 4% (32 cases, and 1 with no value); Young's modulus 14% low and 20% (32 cases); index 7% high and 11% (18 cases); dielectric constant κ 4% high and 24% (8 cases, and 2 with no value); Tauc gap 22% low and 29% (27 cases). Over amorphous materials of all sorts, they were 1% high and 2% for 50 bond lengths, and 1% high and 13% for 53 coordination numbers. Between like materials the Tauc gap did no better than predicting no change. There were too few cases to judge dielectric constant κ. No formation energy or thermal conductivity was compared.", "properties": {"density": {"bar": "met", "least_change_taken_as_resolved": "10%"}, "Young's modulus": {"bar": "missed, with an error in a change of 20%, against a bar of 13% and 44% for predicting no change", "least_change_taken_as_resolved": "22%"}, "refractive index": {"bar": "missed, with an error in a change of 11%, against a bar of 3.5% and 22% for predicting no change", "least_change_taken_as_resolved": "13%"}, "mean bond length": {"bar": "missed, with an error in a change of 2.7% among films, against a bar of 2% and 22% for predicting no change", "least_change_taken_as_resolved": "4%"}, "mean coordination number": {"bar": "missed, with an error in a change of 13% (15% among films), against a bar of 10% and 69% for predicting no change", "least_change_taken_as_resolved": "17%"}}, "failed": {"Tauc gap, between like materials": "an error in a change of 29%, against a bar of 9% and 24% for predicting no change"}}, "atoms_in_the_cell": {"As": 22, "Sb": 20, "Se": 56}, "density_g_per_cm3": 4.835, "youngs_modulus_gpa": 18.898, "mean_coordination": 2.551, "mean_bond_length_angstrom": 2.54, "formation_energy_ev_per_atom": -0.109, "bulk_modulus_gpa": 12.921, "shear_modulus_gpa": 7.522, "failures": [], "structure_from_the_learned_potential": {"cubic_cell_side_angstrom": 14.274, "positions_angstrom": {"As": [[14.203, 10.526, 5.653], [4.591, 1.894, 5.183], [0.481, 10.29, 10.966], [8.916, 5.893, 2.161], [1.028, 2.962, 4.567], [12.988, 8.704, 2.561], [0.868, 10.034, 2.243], [3.746, 3.283, 3.241], [13.238, 9.324, 12.703], [3.664, 1.277, 12.314], [8.732, 9.399, 7.03], [8.621, 6.246, 10.489], [0.819, 1.037, 1.646], [5.089, 5.525, 9.904], [0.578, 12.681, 8.63], [12.932, 14.258, 13.218], [13.937, 7.018, 12.146], [7.603, 7.012, 12.657], [4.572, 7.008, 13.868], [3.859, 8.338, 7.831], [10.912, 2.604, 0.693], [2.577, 8.441, 13.538]], "Sb": [[9.554, 1.442, 11.216], [9.093, 13.384, 0.208], [12.085, 5.856, 9.829], [14.251, 5.981, 6.676], [3.239, 12.039, 0.163], [9.707, 1.802, 6.662], [9.522, 2.66, 3.069], [9.486, 5.881, 6.031], [11.584, 10.2, 9.272], [5.808, 12.594, 2.599], [5.973, 12.987, 11.25], [3.146, 14.04, 4.36], [5.909, 5.519, 4.433], [3.061, 0.941, 8.691], [2.219, 8.112, 4.354], [5.368, 11.612, 7.252], [8.222, 9.56, 0.91], [8.825, 12.871, 8.401], [1.905, 5.363, 1.471], [9.352, 12.791, 4.2]], "Se": [[6.101, 13.846, 8.786], [5.858, 6.966, 8.137], [7.559, 7.326, 3.547], [3.869, 10.238, 12.678], [8.193, 0.263, 2.429], [7.365, 11.06, 3.967], [10.765, 5.263, 3.702], [3.214, 13.398, 11.304], [14.101, 3.08, 2.365], [14.241, 6.824, 3.461], [3.688, 7.148, 2.452], [3.262, 1.594, 1.57], [6.702, 12.099, 0.166], [0.667, 11.544, 0.356], [4.704, 9.075, 5.743], [1.129, 5.226, 8.938], [12.172, 9.611, 4.633], [10.568, 8.144, 7.989], [10.378, 4.988, 11.568], [11.218, 1.358, 4.566], [13.454, 12.324, 10.633], [7.894, 14.14, 5.925], [4.075, 10.432, 9.144], [3.102, 2.803, 10.562], [5.401, 7.375, 11.53], [11.147, 9.11, 11.604], [13.476, 3.627, 5.922], [10.012, 7.487, 0.807], [7.119, 4.352, 10.39], [11.769, 0.378, 1.098], [10.266, 11.153, 1.082], [0.45, 0.77, 8.736], [0.605, 1.383, 13.508], [7.549, 4.15, 5.961], [13.229, 12.405, 6.821], [3.025, 12.741, 6.605], [13.781, 3.916, 10.065], [2.453, 6.006, 5.877], [13.942, 9.13, 9.008], [10.994, 0.411, 8.362], [9.095, 13.142, 11.333], [0.459, 11.84, 3.716], [10.152, 11.292, 6.509], [8.864, 2.198, 13.755], [3.198, 2.891, 6.847], [5.945, 3.907, 2.379], [0.737, 0.633, 4.869], [7.888, 9.361, 12.586], [7.74, 10.289, 8.991], [6.122, 1.109, 12.169], [4.092, 10.669, 2.241], [12.083, 1.677, 11.762], [10.94, 4.47, 7.669], [3.561, 4.873, 13.709], [14.014, 6.265, 0.131], [1.919, 7.443, 11.439]]}}, "structure_relaxed_by_dft": {"cubic_cell_side_angstrom": 14.295, "positions_angstrom": {"As": [[14.075, 10.618, 5.56], [4.591, 1.934, 5.26], [0.49, 10.258, 10.916], [8.916, 5.906, 2.247], [1.079, 3.03, 4.597], [12.974, 8.812, 2.453], [0.834, 10.185, 2.196], [3.779, 3.268, 3.242], [13.246, 9.327, 12.664], [3.702, 1.217, 12.336], [8.675, 9.28, 7.224], [8.639, 6.216, 10.453], [0.856, 1.005, 1.678], [5.124, 5.488, 9.952], [0.506, 12.668, 8.581], [12.894, 14.24, 13.268], [13.99, 7.011, 12.152], [7.648, 7.017, 12.629], [4.566, 7.018, 13.948], [4.011, 8.31, 7.893], [10.96, 2.599, 0.719], [2.593, 8.497, 13.608]], "Sb": [[9.585, 1.463, 11.189], [9.14, 13.387, 0.219], [12.119, 5.873, 9.804], [0.005, 6.043, 6.722], [3.195, 12.145, 0.06], [9.691, 1.767, 6.712], [9.55, 2.636, 3.109], [9.512, 5.816, 6.074], [11.58, 10.215, 9.231], [5.74, 12.732, 2.46], [6.066, 12.97, 11.225], [3.18, 14.073, 4.39], [5.903, 5.453, 4.5], [3.086, 0.963, 8.686], [2.189, 8.236, 4.306], [5.406, 11.594, 7.132], [8.122, 9.597, 0.96], [8.815, 12.792, 8.398], [1.885, 5.417, 1.528], [9.235, 12.85, 4.2]], "Se": [[6.186, 13.866, 8.787], [5.998, 6.887, 8.192], [7.541, 7.299, 3.671], [3.939, 10.25, 12.731], [8.141, 0.322, 2.346], [7.19, 11.198, 3.943], [10.808, 5.226, 3.757], [3.248, 13.413, 11.266], [14.16, 3.064, 2.367], [14.235, 6.974, 3.48], [3.709, 7.208, 2.455], [3.304, 1.558, 1.564], [6.74, 12.084, 0.098], [0.634, 11.612, 0.246], [4.835, 9.052, 5.792], [1.19, 5.213, 8.943], [12.06, 9.734, 4.443], [10.716, 8.108, 7.835], [10.41, 5.01, 11.575], [11.223, 1.305, 4.625], [13.451, 12.302, 10.596], [7.832, 14.264, 5.924], [4.311, 10.398, 9.15], [3.144, 2.778, 10.586], [5.415, 7.37, 11.581], [11.137, 9.17, 11.583], [13.48, 3.73, 5.867], [9.963, 7.536, 0.915], [7.122, 4.301, 10.482], [11.777, 0.345, 1.162], [10.208, 11.155, 1.21], [0.468, 0.745, 8.742], [0.601, 1.275, 13.536], [7.588, 4.051, 5.965], [13.091, 12.445, 6.818], [3.071, 12.626, 6.576], [13.816, 3.902, 9.985], [2.442, 6.107, 5.825], [13.942, 9.084, 8.983], [10.92, 0.362, 8.48], [9.103, 13.175, 11.299], [0.347, 11.985, 3.666], [9.949, 11.159, 6.357], [8.918, 2.205, 13.778], [3.143, 2.978, 6.884], [6.018, 3.831, 2.434], [0.783, 0.674, 4.911], [7.948, 9.372, 12.633], [8.182, 10.191, 9.354], [6.151, 1.025, 12.297], [3.951, 10.832, 2.217], [12.109, 1.686, 11.818], [10.973, 4.423, 7.72], [3.52, 4.898, 13.783], [14.078, 6.466, 0.192], [1.97, 7.497, 11.491]]}}, "run_times": ["melt and quench on a learned NEP in LAMMPS, and an anneal on PET-MAD-S 1.6, 6 runs (98 to 102 atoms): 1,037 to 1,105 s each on 4 vCPUs (AMD EPYC).", "r²SCAN+rVV10 relaxation in VASP, 6 runs (98 to 102 atoms): 384 to 907 s each on 16 vCPUs (AMD EPYC, Intel Xeon).", "r²SCAN response to a field in VASP, 4 runs (98 to 102 atoms): 1,882 to 3,195 s each on 16 vCPUs (AMD EPYC).", "r²SCAN+rVV10 force constants in VASP, 4 runs (98 to 102 atoms): 504 to 713 s each on 16 vCPUs (AMD EPYC).", "r²SCAN+rVV10 elastic constants in VASP, 6 runs (98 to 102 atoms): 573 to 1,424 s each on 16 vCPUs (AMD EPYC, Intel Xeon).", "HSE06 levels in VASP, 4 runs (98 to 102 atoms): 132 to 229 s each on 16 vCPUs (AMD EPYC, Intel Xeon).", "r²SCAN optical spectrum in VASP, 4 runs (98 to 102 atoms): 383 to 834 s each on 16 vCPUs (AMD EPYC, Intel Xeon)."]}